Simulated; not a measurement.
{"film": "Rh", "face": "Rh(111)", "precursor": "RhCp(CO)2", "co_reactants": ["O2"], "abbreviations": {"CpH": "cyclopentadiene, C5H6", "Cp": "cyclopentadienyl, C5H5"}, "about": "A calculated cycle of thermal atomic layer deposition (ALD), in growth on one face of the film itself, so it says nothing of nucleation on another material. Its values are calculated, and use a measurement only where they say so. The precursor and the process may never have been tried, and volatility wasn't calculated. * marks an adsorbed species, (g) a gas and (s) a solid. Formulas show which atoms are joined, and no multiple bonds.", "caveat": "In rev-vdW-DF2's tests of this slab with Cl, CO and an adatom, a finer k-mesh than the energies' moved an energy of adsorption by up to 0.01 eV (0.6%), a wider cell (where the site was the same) by 0.04 eV (2.1%), and more held layers by 0.06 eV (3.0%), where the percentages are of those energies' mean size. The clean slab has no moment in rev-vdW-DF2, but r²SCAN+rVV10 has a magnetic state that is 3 meV an atom lower, which isn't used.", "series": ["Thermal ALD on Rh(111) with O2, in which the metal's precursor changes", "Thermal ALD on Rh(111) from RhCp(CO)2, in which the co-reactant changes", "Thermal ALD from RhCp(CO)2 and O2, in which the film or its face changes"], "conditions": "RhCp(CO)2 at 10 Pa for 2 s, then O2 at 100 Pa for 10 s, each followed by 5 s in vacuum.", "method": {"slab": "The slab was cut from the crystal at rev-vdW-DF2's lattice (a = 3.811 Å), and is 6.6 Å thick, with its lowest 50% of atoms held.", "dft": "Plane-wave PAW DFT in our DFT code. Each adsorbed fragment and each step was calculated alone on a slab about 11 to 14 Å wide. Learned potentials proposed poses and paths, and rev-vdW-DF2 gave the structures and the adsorbates' harmonic vibrations. r²SCAN+rVV10, optB88-vdW and RPBE are single points on those. optB88-vdW is close kin to rev-vdW-DF2, so their agreement shows little. RPBE has no dispersion, and can leave a molecule unbound on those structures, which acts as a false barrier to its landing, so its kinetics means little for bulky precursors.", "network": "The steps were listed by rule: the loss of each ligand, the scissions of small fragments, chosen transfers of H and of ligands, and the ways to volatile products. A step outside that list may be faster. A metal complex or silane that any of our cycles doses is taken only in the pose in which it lands, even where a step makes it on the face. Some have a form that is lower by 0.2 to about 2 eV, so such a step can be far too slow. A larger ligand breaks down only by the one or two routes that a rough search with the learned potential PET-MAD found easiest, and takes H in one order. That choice matters: for one Ru precursor, adding other cycles' carbon fragments cut the growth 7 to 600 times, and the precursor's own deposition thousands of times.", "rates": "Harmonic transition-state theory, on the adsorbates' own modes less a saddle's lowest, with those under 50 cm⁻¹ raised to that, and ideal gases with their full entropy. There's no tunnelling, and equivalent paths count once. Diffusion and a molecule's landing in its adsorbed state are assumed to have no barrier. An atom joins or leaves a solid, with no barrier, as a bare adatom. On a flat face a lone one usually lies well above the solid, so the last ligand may leave more easily at a real step or island. A metal atom can also do so with one of the face's O, as at a kink, and in a further run with one halogen. Either can give etching, which may or may not be real. Where DFT's layers of a compound film's own elements, or of Al or Zn, gather into islands, atoms also pass straight between those and the solids, which can speed etching as well as growth, though a step's values are a lone adatom's. Other atoms first have to leave theirs.", "simulation": "Our own mean-field rate equations, with 15 sites a nm² and nothing fitted to measurements, ran from the clean face for up to 100 cycles. Residues can go on building up for thousands, so even a growth that isn't marked as still changing may later fall, or stop. By-products never return, one with a metal, Si or B but no C or H leaves no faster than its vapour pressure in that functional allows (where it isn't also a reactant, and the calculated solids and 100 Pa of O2 can make it up; RPBE's is often many powers of ten above the others', and can give false etching), and the face keeps its structure. In a cycle, residues stay on top and block the face, and a solid that their chemical potentials favour is only noted. The precursor was also run by itself, on the steps that all its cycles on this face share, and once more with its metal's carbides, nitrides, oxides and phosphides free to grow and one atomic layer of the film within reach. Any carbon of its own can also become graphite, with no barrier, in a third such run, and in no other. In those three its own O, and its N except on a nitride, are crowded as its other fragments are. No other solid has a surface of its own, so the model can miss the growth of an oxide that ends a real window. The cycles ended sooner only where they repeated exactly, or were very slow to integrate. Any others are marked as still changing if their deposit varied by over 5% plus 0.005 atoms a nm² in the last 30, unless they swing. A swing's mean can depend on the time steps. Bare foreign adatoms that are under 1e-20 a site name no solid, unless the face also holds islands of them, or bare carbon chains.", "crowding": "A fragment's binding weakens as in DFT's layers of it, or of one with the same two or more atoms other than H, and steeply beyond the densest, which a small cell can make too sharp for a large ligand. Any other, and NH3, is raised by the layer's spreading pressure times its van der Waals footprint, and if it's volatile by at most its binding. Any attraction in DFT's layers is left out, unless single atoms gather into islands. A gas with a calculated vapour pressure counts as volatile above 1e-4 Pa, a sharp switch that can itself start or stop the growth. Only this cycle's own layers lend their curves, so another cycle on this face may crowd the same fragment differently. A molecule that may lie on top of the layer takes almost no room, so one that evaporates slowly can pile up past a layer. A metal complex's saddle is raised as its reactants are, and any other by the mean of its two sides. There are no hydrogen bonds between unlike species, so NH3 and H2O are hindered too much. In 5678 of our rev-vdW-DF2 calculations of a fragment or a saddle in a layer of another, made after this rule was chosen, the mean rise was 0.52 eV, and 0.80 eV by this rule, whose mean error was 0.50 eV (77% of the rises' mean size). 40% of those layers were of O, CO, Cl or F, and 75% on pure metals. A full layer can jam, since a step's products need their whole size in it, which can give a false lack of growth. Growth can be very sensitive to those sizes: making one residue 7% smaller cut one cycle's a hundredfold, and giving fragments that differ only in H their own sizes, in place of one, moved some onsets by over 200 K, in several functionals alike. The model also assumes that H crowds only H, that bare metal atoms crowd only each other, that a co-reactant's own O, N, halogen, Si, B, Al or Zn species crowd only each other (but for O beside a halide or oxide precursor), and that all the rest crowd each other. In DFT's layers those groups do crowd each other. The assumption stands in for a real layer's defects and for reactions on top of it, so the groups' amounts can add up to more than a real face holds. One further run has a single group. Where a layer was calculated in two cells, and its lone fragment binds more strongly in the wider one than in the narrower, that gain counts as part of the crowding here, also for the fragments that take its curve, and so isn't in the printed steps."}, "checks_against_measurements": ["This model missed our pass mark against published processes (70% of each outcome right, and temperatures within 50 K, better than guessing their median and 75% in order). So did an earlier version, whose cases guided its changes. It ran at its own doses, on flat faces, and is fitted to no case, but wasn't built blind to any. Growth counted, self-limited or not, at any temperature that the paper tried, unless one foreign solid stayed favoured. The figures are rev-vdW-DF2's. Its new cases are too few for a pass. Of 6 processes that grew the metal, it grew it in 3, but all of those are just old cases with one more dose. In 6 that grew an oxide or a nitride, it grew no metal, but nothing else either. For 7 precursors, its temperatures of decomposition were a mean 219 K from the published ones (42% of the absolute temperature; +162 K with its sign), or 120 K (23%; +40 K) if their carbon can become graphite, against 85 K for guessing their median. Many of the published ones are only upper bounds, and one is disputed. On the old cases, which are no test of the changes, it grew the metal in 19 of the 24 that did (RPBE in 4, and rev-vdW-DF2 in 2 if every adsorbate crowds every other), and wrongly in 3 of the 11 that didn't. It was off by 78 K (16%; +58 K) in 18 lowest reported temperatures of growth, against 47 K for guessing, and by 267 K (50%; +255 K) in 8 of decomposition, or 126 K (24%; +37 K) with graphite, against 86 K. Temperatures outside 50 to 650 °C count as those ends, and without graphite 9 of the 15 precursors didn't decompose below 650 °C. Most of the processes that grew the metal burn the ligands of Ru, Rh or Ir, and none confirms the model's growth from a chloride, or of a silicide or an aluminide.", "Against the tabulated enthalpies of 26 whole reactions of 12 precursors (halides, carbonyls and RuO₄), for each molecule of precursor, the mean absolute error was 1.57 eV (47% of the mean size) in rev-vdW-DF2, 1.59 (47%) in r²SCAN+rVV10, 1.94 (57%) in optB88-vdW and 1.76 (52%) in RPBE. Every one was too far uphill in every method, so the methods' spread doesn't show this error. VASP repeated three of them in all but RPBE, and was a further 0.05 to 0.36 eV uphill (2% to 13% of the error). In rev-vdW-DF2, 93 differences between them of over 0.3 eV (5.1 on average) were 15% off, and 95% had the right sign. So rev-vdW-DF2 missed our pass mark (0.5 eV and 15%). For 3 that burn two precursors' ligands, the mean absolute error was 5.53 eV (8.9% of the mean size) in rev-vdW-DF2, 4.46 (7.1%) in r²SCAN+rVV10, 5.67 (9.1%) in optB88-vdW and 4.88 (7.8%) in RPBE. So rev-vdW-DF2 missed our pass mark (the same).", "Against 15 barriers of small molecules on Ru, Rh, Ir and NiAl, derived from measurements (three are those of functionals that match molecular beams, one of them RPBE), the mean absolute error was 0.41 eV (46% of the mean size) in rev-vdW-DF2, 0.50 (55%) in r²SCAN+rVV10, 0.35 (39%) in optB88-vdW and 0.16 (18%) in RPBE. On average rev-vdW-DF2 put the 7 from the gas 0.56 eV (77%) too low, the 5 splittings on the surface 0.29 eV (31%) too low and the 3 recombinations 0.28 eV (22%) too high. In rev-vdW-DF2, 29 differences between them of over 0.2 eV (0.87 on average) were 58% off, and 86% had the right sign. So rev-vdW-DF2 missed our pass mark (0.2 eV and 25%, with differences under 50% off and 85% right in sign). RPBE met it. Trends between faces are barely tested. No measured case had a halogen, a precursor or a large ligand, or was on Mo or a silicide.", "Against 9 binding energies of H, O and small molecules on Ru, Rh and Ir, derived from measurements, the mean absolute error was 0.33 eV (29% of the mean size) in rev-vdW-DF2, 0.49 (43%) in r²SCAN+rVV10, 0.33 (29%) in optB88-vdW and 0.29 (25%) in RPBE. In rev-vdW-DF2, all of them were too strong. RPBE's error is mostly that of NH₃ and two alkanes, which it binds too weakly or not at all. In rev-vdW-DF2, 7 differences between them of over 0.2 eV (0.61 on average) were 25% off, and 100% had the right sign. So rev-vdW-DF2 missed our pass mark (0.2 eV and 25%, with differences under 50% off and 85% right in sign). Trends between faces are barely tested. No measured case had a halogen, a precursor or a large ligand, or was on Mo or a compound."], "this_network": {"fragments": 79, "steps": {"with a saddle": 139, "with an estimated top": 4, "left out for want of a value": 1}, "layers": 12, "left_out": ["CH2* + O* → CH* + OH*"]}, "how_steps_are_given": "Each functional's list is the reaction energy and the barrier (electronic, in eV), and log10 of the rate constant per second at 200, 300 and 400 °C. All are for the bare face, and count from reactants that lie apart, so crowding changes them. A rate is the constant times each reactant's coverage, and a landing's is for one site at its dose's pressure. The bonds and the prefactor are rev-vdW-DF2's, and the prefactor goes with the electronic barrier at 300 °C. The lists of fastest steps rank only scissions, chosen transfers and desorption, and not additions or most other reverse steps, which may be faster.", "cycle": {"simulation": "rev-vdW-DF2's at 275 °C", "outcome": "self-limited growth", "its last cycle's balance for each Rh atom, to two figures, without traces but with side reactions, which an endless supply of gas can make huge": "RhCp(CO)2(g) + 2.9 O2(g) → Rh(s) + 0.57 CpH(g) + 3.1 CO2(g) + 1.1 CO(g) + 0.32 H2(g) + 0.47 H2O(g)", "route": "One closed route along that cycle's net flows, for one unit of Rh. Others run beside it, so its net reaction needn't be the balance.", "net": {"reaction": "RhCp(CO)2(g) + 23/12 O2(g) → Rh(s) + 2/3 CpH(g) + 5/3 CO2(g) + 2 CO(g) + 1/2 H2O(g)", "electronic energy, and free energy at 200, 300 and 400 °C with each gas at 1 bar, in eV": {"rev-vdW-DF2": [-6.64, -7.93, -8.19, -8.44], "r²SCAN+rVV10": [-6.44, -7.73, -7.98, -8.23], "optB88-vdW": [-6.75, -8.03, -8.29, -8.54], "RPBE": [-6.5, -7.79, -8.04, -8.3]}, "agreement": "The functionals agree on the sign at 300 °C, where they differ by up to 0.31 eV, or 4% of its mean size.", "by_other_methods": {"about": "Enthalpy at 298 K, partly from measurement. The gases and the solid's free atoms are in each method, in Gaussians, with rev-vdW-DF2's vibrations. The atoms condense by their elements' measured enthalpies of sublimation (CRC Handbook, 2000), and a compound forms from its elements in rev-vdW-DF2. It has no spin–orbit coupling, whose lowering of a heavy atom would put deposition further downhill. No rate or simulation uses it. Against the tabulated enthalpies of 12 reductions of gaseous halides and oxides by H₂, the mean absolute error was 0.46 eV (20% of the mean size) in ωB97M-V, 0.55 (23%) in ωB97M(2) and 0.35 (15%) in CCSD(T). So ωB97M-V missed our pass mark (0.5 eV and 15%). On the 26 reactions by which the slabs' methods were checked, the mean absolute error was 0.72 eV (21% of the mean size) in ωB97M-V, 0.85 (25%) in ωB97M(2) and 0.32 (9.4%) in CCSD(T). On the 3 that burn ligands, the mean absolute error was 1.68 eV (2.7% of the mean size) in ωB97M-V, 1.68 (2.7%) in ωB97M(2) and 0.32 (2.1%) in CCSD(T) (on the 1 that gave a value). No scored case had Rh or Ir.", "enthalpy_at_25_°C_eV": {"CCSD(T)": -7.74, "ωB97M-V": -8.05, "ωB97M(2)": -7.35}}}, "doses": [{"dose": "RhCp(CO)2", "sum": "RhCp(CO)2(g) → Rh(s) + 2/3 CpH(g) + 1/3 CCHCHCHC* + 2 CO(g)", "steps": [{"step": "RhCp(CO)2(g) → RhCp(CO)2*", "rev-vdW-DF2": [-3.17, 0.0, 3.7, 3.7, 3.7], "r²SCAN+rVV10": [-3.64, 0.0, 3.7, 3.7, 3.7], "optB88-vdW": [-3.18, 0.0, 3.7, 3.7, 3.7], "RPBE": [-1.42, 0.0, 3.7, 3.7, 3.7]}, {"step": "RhCp(CO)2* → RhCp(CO)* + CO*", "rev-vdW-DF2": [-0.6, 0.05, 12.2, 12.3, 12.4], "r²SCAN+rVV10": [-0.75, 0.04, 12.3, 12.4, 12.5], "optB88-vdW": [-0.46, 0.05, 12.2, 12.3, 12.4], "RPBE": [-0.03, 0.03, 12.4, 12.5, 12.5], "bonds_at_the_saddle": "Rh–C 2.53 Å", "log10_prefactor": 12.8}, {"step": "RhCp(CO)* → Rh(Cp)* + CO*", "rev-vdW-DF2": [0.0, 0.23, 10.4, 11.0, 11.4], "r²SCAN+rVV10": [0.11, 0.31, 9.5, 10.3, 10.8], "optB88-vdW": [-0.04, 0.14, 11.4, 11.8, 12.1], "RPBE": [-0.66, 0.0, 13.0, 13.1, 13.1], "bonds_at_the_saddle": "Rh–C 2.68 Å", "log10_prefactor": 13.0}, {"step": "Rh(Cp)* → Rh* + (Cp)*", "note": "Its top is the highest of several saddles.", "rev-vdW-DF2": [0.07, 0.71, 4.7, 5.9, 6.7], "r²SCAN+rVV10": [0.01, 0.66, 5.2, 6.3, 7.1], "optB88-vdW": [0.13, 0.76, 4.1, 5.4, 6.3], "RPBE": [0.69, 1.3, -1.6, 0.7, 2.3], "bonds_at_the_saddle": "Rh–C 2.08 Å", "log10_prefactor": 12.1}, {"step": "(Cp)* → CHCHCHCHCH*", "times": "1/3", "rev-vdW-DF2": [0.36, 1.14, 1.6, 3.6, 5.0], "r²SCAN+rVV10": [0.31, 1.17, 1.3, 3.3, 4.8], "optB88-vdW": [0.44, 1.2, 0.9, 3.0, 4.5], "RPBE": [0.47, 1.23, 0.6, 2.8, 4.3], "bonds_at_the_saddle": "C–C 1.99 Å", "log10_prefactor": 13.6}, {"step": "CHCHCHCHCH* → CHCHCHCHC* + H*", "times": "1/3", "rev-vdW-DF2": [-0.25, 0.33, 10.6, 11.1, 11.4], "r²SCAN+rVV10": [-0.31, 0.31, 10.8, 11.2, 11.5], "optB88-vdW": [-0.2, 0.38, 10.0, 10.6, 11.0], "RPBE": [-0.22, 0.37, 10.2, 10.7, 11.1], "bonds_at_the_saddle": "C–H 1.57 Å", "log10_prefactor": 13.9}, {"step": "CHCHCHCHC* → CCHCHCHC* + H*", "times": "1/3", "rev-vdW-DF2": [-0.23, 0.39, 10.6, 11.1, 11.6], "r²SCAN+rVV10": [-0.3, 0.35, 11.0, 11.5, 11.9], "optB88-vdW": [-0.21, 0.42, 10.2, 10.8, 11.3], "RPBE": [-0.27, 0.37, 10.8, 11.3, 11.7], "bonds_at_the_saddle": "C–H 1.50 Å", "log10_prefactor": 14.5}, {"step": "(Cp)* + H* → CpH*", "times": "2/3", "rev-vdW-DF2": [0.63, 0.9, 3.4, 5.1, 6.3], "r²SCAN+rVV10": [0.73, 0.96, 2.8, 4.7, 5.9], "optB88-vdW": [0.55, 0.93, 3.2, 4.9, 6.2], "RPBE": [0.53, 0.89, 3.6, 5.3, 6.4], "bonds_at_the_saddle": "C–H 1.48 Å", "log10_prefactor": 13.1}, {"step": "CpH* → CpH(g)", "times": "2/3", "rev-vdW-DF2": [2.29, 2.29, -6.0, -1.8, 1.1], "r²SCAN+rVV10": [2.66, 2.66, -9.9, -5.1, -1.7], "optB88-vdW": [2.19, 2.19, -4.9, -1.0, 1.8], "RPBE": [0.8, 0.8, 9.9, 11.3, 12.2], "log10_prefactor": 18.3}, {"step": "CO* → CO(g)", "times": "2", "rev-vdW-DF2": [2.1, 2.1, -5.7, -1.9, 0.7], "r²SCAN+rVV10": [2.3, 2.3, -7.8, -3.7, -0.8], "optB88-vdW": [2.0, 2.0, -4.6, -1.0, 1.5], "RPBE": [1.58, 1.58, -0.2, 2.7, 4.6], "log10_prefactor": 16.6}, {"step": "Rh* → Rh(s)", "reaction_energy_eV": {"rev-vdW-DF2": -1.55, "r²SCAN+rVV10": -1.62, "optB88-vdW": -1.47, "RPBE": -1.36}}]}, {"dose": "O2", "sum": "1/3 CCHCHCHC* + 23/12 O2(g) → 5/3 CO2(g) + 1/2 H2O(g)", "steps": [{"step": "O2(g) → O2*", "times": "23/12", "rev-vdW-DF2": [-1.7, 0.0, 5.2, 5.1, 5.1], "r²SCAN+rVV10": [-1.71, 0.0, 5.2, 5.1, 5.1], "optB88-vdW": [-1.73, 0.0, 5.2, 5.1, 5.1], "RPBE": [-0.92, 0.0, 5.2, 5.1, 5.1]}, {"step": "O2* → 2 O*", "times": "23/12", "rev-vdW-DF2": [-2.72, 0.09, 12.3, 12.4, 12.5], "r²SCAN+rVV10": [-2.93, 0.15, 11.6, 11.9, 12.0], "optB88-vdW": [-2.72, 0.08, 12.4, 12.5, 12.6], "RPBE": [-2.58, 0.11, 12.0, 12.2, 12.3], "bonds_at_the_saddle": "O–O 1.65 Å", "log10_prefactor": 13.2}, {"step": "CCHCHCHC* + O* → CCHCHCHCO*", "times": "1/3", "rev-vdW-DF2": [0.28, 1.66, -4.6, -1.5, 0.6], "r²SCAN+rVV10": [0.32, 1.81, -6.2, -2.8, -0.5], "optB88-vdW": [0.32, 1.68, -4.8, -1.7, 0.5], "RPBE": [0.29, 1.7, -5.0, -1.9, 0.4], "bonds_at_the_saddle": "C–O 1.89 Å", "log10_prefactor": 13.1}, {"step": "CCHCHCHCO* → CHCHCHC* + CO*", "times": "1/3", "rev-vdW-DF2": [-0.66, 0.7, 6.7, 8.0, 8.8], "r²SCAN+rVV10": [-0.68, 0.77, 6.0, 7.3, 8.3], "optB88-vdW": [-0.6, 0.71, 6.6, 7.9, 8.8], "RPBE": [-0.77, 0.53, 8.6, 9.5, 10.1], "bonds_at_the_saddle": "C–C 1.82 Å", "log10_prefactor": 14.1}, {"step": "CHCHCHC* → CCHCHC* + H*", "times": "1/3", "rev-vdW-DF2": [-0.25, 0.33, 10.8, 11.2, 11.5], "r²SCAN+rVV10": [-0.31, 0.3, 11.0, 11.4, 11.7], "optB88-vdW": [-0.21, 0.38, 10.2, 10.7, 11.1], "RPBE": [-0.23, 0.36, 10.4, 10.9, 11.3], "bonds_at_the_saddle": "C–H 1.57 Å", "log10_prefactor": 14.1}, {"step": "CCHCHC* + O* → CCHCHCO*", "times": "1/3", "rev-vdW-DF2": [0.0, 1.73, -4.7, -1.5, 0.8], "r²SCAN+rVV10": [0.07, 1.94, -6.9, -3.3, -0.8], "optB88-vdW": [-0.02, 1.65, -3.8, -0.8, 1.4], "RPBE": [-0.1, 1.61, -3.4, -0.4, 1.7], "bonds_at_the_saddle": "C–O 1.89 Å", "log10_prefactor": 13.8}, {"step": "CCHCHCO* → CHCHC* + CO*", "times": "1/3", "rev-vdW-DF2": [-0.43, 0.87, 4.9, 6.5, 7.6], "r²SCAN+rVV10": [-0.47, 0.92, 4.3, 6.0, 7.2], "optB88-vdW": [-0.42, 0.87, 4.9, 6.5, 7.6], "RPBE": [-0.56, 0.68, 6.9, 8.1, 9.0], "bonds_at_the_saddle": "C–C 1.80 Å", "log10_prefactor": 14.1}, {"step": "CHCHC* → CCHC* + H*", "times": "1/3", "rev-vdW-DF2": [0.23, 0.75, 6.4, 7.6, 8.4], "r²SCAN+rVV10": [0.19, 0.75, 6.4, 7.6, 8.4], "optB88-vdW": [0.32, 0.84, 5.5, 6.8, 7.8], "RPBE": [0.29, 0.81, 5.8, 7.1, 8.0], "bonds_at_the_saddle": "C–H 1.63 Å", "log10_prefactor": 14.2}, {"step": "CCHC* → CHC* + C*", "times": "1/3", "rev-vdW-DF2": [-0.02, 1.13, 2.1, 4.2, 5.6], "r²SCAN+rVV10": [-0.18, 1.13, 2.2, 4.2, 5.6], "optB88-vdW": [0.04, 1.13, 2.2, 4.2, 5.6], "RPBE": [0.07, 1.18, 1.6, 3.7, 5.2], "bonds_at_the_saddle": "C–C 2.15 Å", "log10_prefactor": 14.1}, {"step": "CHC* → CH* + C*", "times": "1/3", "rev-vdW-DF2": [-0.45, 0.87, 3.6, 5.2, 6.3], "r²SCAN+rVV10": [-0.57, 0.85, 3.9, 5.4, 6.5], "optB88-vdW": [-0.45, 0.86, 3.7, 5.2, 6.3], "RPBE": [-0.42, 0.87, 3.6, 5.1, 6.3], "bonds_at_the_saddle": "C–C 2.29 Å", "log10_prefactor": 12.8}, {"step": "CH* + O* → HCO*", "times": "1/3", "rev-vdW-DF2": [0.4, 1.68, -4.6, -1.5, 0.7], "r²SCAN+rVV10": [0.52, 1.84, -6.3, -2.9, -0.4], "optB88-vdW": [0.36, 1.69, -4.6, -1.5, 0.7], "RPBE": [0.28, 1.66, -4.4, -1.3, 0.9], "bonds_at_the_saddle": "C–O 1.81 Å", "log10_prefactor": 13.3}, {"step": "HCO* → CO* + H*", "times": "1/3", "rev-vdW-DF2": [-1.08, 0.34, 10.3, 10.8, 11.2], "r²SCAN+rVV10": [-1.15, 0.31, 10.7, 11.2, 11.5], "optB88-vdW": [-1.01, 0.39, 9.8, 10.4, 10.9], "RPBE": [-1.15, 0.35, 10.2, 10.8, 11.2], "bonds_at_the_saddle": "C–H 1.19 Å", "log10_prefactor": 13.9}, {"step": "C* + O* → CO*", "times": "2/3", "rev-vdW-DF2": [-0.96, 1.84, -6.1, -2.7, -0.3], "r²SCAN+rVV10": [-0.79, 2.03, -8.2, -4.4, -1.8], "optB88-vdW": [-1.0, 1.84, -6.1, -2.7, -0.3], "RPBE": [-1.24, 1.8, -5.7, -2.4, 0.0], "bonds_at_the_saddle": "C–O 1.86 Å", "log10_prefactor": 13.5}, {"step": "CO* + O* → CO2*", "times": "5/3", "rev-vdW-DF2": [0.95, 1.43, -2.1, 0.6, 2.5], "r²SCAN+rVV10": [1.12, 1.54, -3.2, -0.3, 1.7], "optB88-vdW": [0.86, 1.39, -1.6, 1.0, 2.9], "RPBE": [0.38, 1.36, -1.2, 1.3, 3.1], "bonds_at_the_saddle": "O–C 1.78 Å", "log10_prefactor": 13.2}, {"step": "CO2* → CO2(g)", "times": "5/3", "rev-vdW-DF2": [0.17, 0.17, 12.3, 12.4, 12.5], "r²SCAN+rVV10": [0.27, 0.27, 11.3, 11.6, 11.8], "optB88-vdW": [0.23, 0.23, 11.7, 11.9, 12.1], "RPBE": [-0.11, 0.0, 13.0, 13.1, 13.1], "log10_prefactor": 14.0}, {"step": "H* + O* → OH*", "rev-vdW-DF2": [0.29, 1.29, 0.6, 2.9, 4.5], "r²SCAN+rVV10": [0.29, 1.4, -0.6, 1.9, 3.7], "optB88-vdW": [0.25, 1.3, 0.4, 2.8, 4.4], "RPBE": [0.3, 1.27, 0.8, 3.1, 4.7], "bonds_at_the_saddle": "O–H 1.36 Å", "log10_prefactor": 14.2}, {"step": "2 OH* → H2O* + O*", "times": "1/2", "rev-vdW-DF2": [-0.26, 0.11, 12.1, 12.2, 12.2], "r²SCAN+rVV10": [-0.11, 0.26, 10.5, 10.9, 11.1], "optB88-vdW": [-0.26, 0.11, 12.1, 12.2, 12.2], "RPBE": [-0.53, 0.0, 13.0, 13.1, 13.1], "bonds_at_the_saddle": "O–H 1.32 Å, H–O 1.14 Å", "log10_prefactor": 13.2}, {"step": "H2O* → H2O(g)", "times": "1/2", "rev-vdW-DF2": [0.5, 0.5, 10.1, 10.8, 11.3], "r²SCAN+rVV10": [0.64, 0.64, 8.6, 9.6, 10.2], "optB88-vdW": [0.51, 0.51, 10.0, 10.7, 11.2], "RPBE": [0.08, 0.08, 13.0, 13.1, 13.1], "log10_prefactor": 15.2}]}]}, "competing_reactions": {"fastest_steps_of_each_reactant_and_ligand": {"RhCp(CO)2*": [{"step": "RhCp(CO)2* → RhCp(CO)* + CO*", "values": "as above"}, {"step": "RhCp(CO)2* → Rh(cyclo[CCHCHCHCH])(CO)2* + H*", "rev-vdW-DF2": [-0.88, 0.53, 8.7, 9.4, 9.8], "r²SCAN+rVV10": [-1.12, 0.44, 9.7, 10.2, 10.5], "optB88-vdW": [-0.66, 0.75, 6.4, 7.4, 8.2], "RPBE": [-0.12, 1.17, 2.0, 3.8, 5.1], "bonds_at_the_saddle": "C–H 1.58 Å", "log10_prefactor": 14.0}, {"step": "RhCp(CO)2* → Rh(CO)2* + (Cp)*", "note": "Its top is the highest of several saddles.", "rev-vdW-DF2": [-0.84, 0.44, 8.4, 9.1, 9.6], "r²SCAN+rVV10": [-1.05, 0.42, 8.6, 9.3, 9.8], "optB88-vdW": [-0.68, 0.44, 8.4, 9.2, 9.7], "RPBE": [-0.24, 0.63, 6.4, 7.5, 8.2], "bonds_at_the_saddle": "Rh–C 2.20 Å", "log10_prefactor": 13.0}, {"step": "RhCp(CO)2* → RhCp(CO)2(g)", "rev-vdW-DF2": [3.17, 3.17, -15.2, -9.4, -5.4], "r²SCAN+rVV10": [3.64, 3.64, -20.1, -13.5, -8.9], "optB88-vdW": [3.18, 3.18, -15.2, -9.4, -5.4], "RPBE": [1.42, 1.42, 3.6, 6.1, 7.8], "log10_prefactor": 18.5}], "O2*": [{"step": "O2* → 2 O*", "values": "as above"}, {"step": "O2* → O2(g)", "rev-vdW-DF2": [1.7, 1.7, -1.0, 2.1, 4.2], "r²SCAN+rVV10": [1.71, 1.71, -1.1, 2.0, 4.1], "optB88-vdW": [1.73, 1.73, -1.3, 1.8, 3.9], "RPBE": [0.92, 0.92, 7.3, 8.9, 10.0], "log10_prefactor": 17.0}], "(Cp)*": [{"step": "(Cp)* → cyclo[CCHCHCHCH]* + H*", "rev-vdW-DF2": [0.69, 1.13, 2.8, 4.7, 6.0], "r²SCAN+rVV10": [0.66, 1.16, 2.6, 4.5, 5.9], "optB88-vdW": [0.74, 1.19, 2.3, 4.2, 5.6], "RPBE": [0.74, 1.19, 2.3, 4.2, 5.6], "bonds_at_the_saddle": "C–H 1.71 Å", "log10_prefactor": 14.7}, {"step": "(Cp)* → CHCHCHCHCH*", "values": "as above"}, {"step": "(Cp)* + O* → cyclo[CCHCHCHCH]* + OH*", "rev-vdW-DF2": [0.98, 1.73, -3.6, -0.7, 1.5], "r²SCAN+rVV10": [0.95, 1.82, -4.6, -1.4, 0.8], "optB88-vdW": [1.0, 1.76, -4.0, -0.9, 1.2], "RPBE": [1.04, 1.77, -4.0, -1.0, 1.2], "bonds_at_the_saddle": "C–H 1.57 Å, H–O 1.13 Å", "log10_prefactor": 14.6}], "CO*": [{"step": "CO* → CO(g)", "values": "as above"}, {"step": "CO* → C* + O*", "rev-vdW-DF2": [0.96, 2.8, -16.9, -11.8, -8.2], "r²SCAN+rVV10": [0.79, 2.83, -17.2, -12.1, -8.4], "optB88-vdW": [1.0, 2.84, -17.4, -12.2, -8.5], "RPBE": [1.24, 3.04, -19.5, -13.9, -10.0], "bonds_at_the_saddle": "C–O 1.86 Å", "log10_prefactor": 12.8}]}, "the_precursor_alone": {"about": "One dose and purge of the precursor on the clean face at 400 °C, in rev-vdW-DF2's simulation.", "gases_given_off_less_taken_up_per_nm2": {"CO(g)": 8.8, "RhCp(CO)2(g)": -4.4, "H2(g)": 3.8, "CpH(g)": 0.42, "C2H2(g)": 0.018}, "left_on_each_nm2": {"CCHCHCHC*": 3.7, "CCHCHC*": 0.29}, "one_of_its_routes": "RhCp(CO)2(g) → Rh(s) + CCHCHCHC* + 2 CO(g) + H2(g)", "steps": [{"step": "RhCp(CO)2(g) → RhCp(CO)2*", "values": "as above"}, {"step": "RhCp(CO)2* → RhCp(CO)* + CO*", "values": "as above"}, {"step": "RhCp(CO)* → Rh(Cp)* + CO*", "values": "as above"}, {"step": "Rh(Cp)* → Rh* + (Cp)*", "values": "as above"}, {"step": "(Cp)* → cyclo[CCHCHCHCH]* + H*", "values": "as above"}, {"step": "cyclo[CCHCHCHCH]* → CHCHCHCHC*", "rev-vdW-DF2": [-0.57, 0.85, 4.3, 5.8, 6.9], "r²SCAN+rVV10": [-0.67, 0.87, 4.1, 5.6, 6.7], "optB88-vdW": [-0.51, 0.9, 3.8, 5.4, 6.5], "RPBE": [-0.5, 0.89, 3.9, 5.4, 6.6], "bonds_at_the_saddle": "C–C 1.98 Å", "log10_prefactor": 13.3}, {"step": "CHCHCHCHC* → CCHCHCHC* + H*", "values": "as above"}, {"step": "CO* → CO(g)", "times": "2", "values": "as above"}, {"step": "2 H* → H2*, with no saddle by assumption", "note": "Many starts of H2* fell apart as they relaxed on the learned potential PET-MAD, so the simulation lets it split and rejoin with no saddle, beside any path that has one. DFT didn't test that.", "reaction_energy_eV": {"rev-vdW-DF2": 0.57, "r²SCAN+rVV10": 0.62, "optB88-vdW": 0.53, "RPBE": 0.53}}, {"step": "H2* → H2(g)", "rev-vdW-DF2": [0.47, 0.47, 9.4, 10.2, 10.7], "r²SCAN+rVV10": [0.65, 0.65, 7.4, 8.6, 9.3], "optB88-vdW": [0.39, 0.39, 10.3, 10.9, 11.3], "RPBE": [0.22, 0.22, 12.0, 12.3, 12.6], "log10_prefactor": 14.3}, {"step": "Rh* → Rh(s)", "values": "as above"}]}, "by_thermodynamics": {"about": "Each reactant's most favourable overall reaction by itself or with the film, whatever its rate, among the calculated solids and this network's gases, by rev-vdW-DF2's free energy at 300 °C.", "RhCp(CO)2": {"reaction": "RhCp(CO)2(g) → Rh(s) + 19/4 C(s) + CO2(g) + 5/4 CH4(g)", "electronic energy, and free energy at 200, 300 and 400 °C with each gas at 1 bar, in eV": {"rev-vdW-DF2": [-3.49, -3.92, -4.01, -4.08], "r²SCAN+rVV10": [-3.61, -4.04, -4.12, -4.2], "optB88-vdW": [-3.52, -3.95, -4.04, -4.11], "RPBE": [-2.49, -2.91, -3.0, -3.07]}, "agreement": "The functionals agree on the sign at 300 °C, where they differ by up to 1.12 eV, or 30% of its mean size."}, "O2": {"reaction": "Rh(s) + O2(g) → RhO2(s)", "electronic energy, and free energy at 200, 300 and 400 °C with each gas at 1 bar, in eV": {"rev-vdW-DF2": [-2.83, -1.84, -1.65, -1.45], "r²SCAN+rVV10": [-3.03, -2.04, -1.85, -1.66], "optB88-vdW": [-3.05, -2.07, -1.87, -1.68], "RPBE": [-1.83, -0.85, -0.65, -0.46]}, "agreement": "The functionals agree on the sign at 300 °C, where they differ by up to 1.22 eV, or 81% of its mean size."}}, "decomposition_in_the_gas": {"method": "Single points in Gaussian bases in our DFT code, on PBE0-D3(BJ) structures, for the single steps that a search with the learned potential OrbMol-v2 found likeliest. Saddles have transition-state theory's rates, and bonds that break without one a ceiling, from rejoining at every collision. The rates are for 10 Pa of the vapour in 100 Pa of N2, and are forward ones alone, so less is lost where the products rejoin. Surfaces, chains and routes of several steps aren't counted, and can be far faster. Against 5 measured rates of silanes' and aluminium alkyls' eliminations at high pressure, the rates were off by a mean factor of 18.1 in ωB97M-V, 19.8 in PBE0-D3(BJ) and 86.0 in r²SCAN-D4. As free-energy barriers, in ωB97M-V, 8 differences between them of over 0.2 eV (0.68 on average) were 29% off, and 100% had the right sign. So ωB97M-V missed our pass mark (tenfold, with differences under 50% off and 85% right in sign). No transition metal's rate was checked, nor the slowing at low pressure. These rates aren't in the simulation.", "RhCp(CO)2": {"fastest_at_400_°C": "RhCp(CO)2 → RhCp(CO) + CO", "log10 of a ceiling on the calculated channels' forward rate per second at 200, 300 and 400 °C": {"ωB97M-V": [-5.1, -1.1, 1.8], "PBE0-D3(BJ)": [-8.3, -3.7, -0.5], "r²SCAN-D4": [-9.8, -5.0, -1.6], "ωB97M(2)": [-7.9, -3.4, -0.2], "CCSD(T)": [-7.0, -2.6, 0.5]}}, "O2": {"fastest_at_400_°C": "O2 → 2 O", "log10 of a ceiling on the calculated channels' forward rate per second at 200, 300 and 400 °C": {"ωB97M-V": [-48.3, -38.7, -32.0], "PBE0-D3(BJ)": [-49.1, -39.4, -32.5], "r²SCAN-D4": [-51.4, -41.2, -34.1], "ωB97M(2)": [-47.9, -38.4, -31.7], "CCSD(T)": [-45.8, -36.6, -30.2]}}}}, "simulated_growth": {"about": "Simulated every 25 °C. Growth is the metal's atoms a nm² in the last cycle, and counts from 0.15. It's unlimited, as in chemical vapour deposition, if it's over 30 or if a dose of the precursor by itself still deposits over a quarter as much after 200 to 1,900 s of it, on the shared steps, which lack any traps or routes that this cycle's add. That deposit may then still be changing, by tenfold or more. What one reactant deposits otherwise is named at about that share, and etching is a net loss of the metal. Such rates assume an endless supply of gas. Self-limited growth needn't be saturated, since the cycle may clear the residues that stop a reactant by itself. A window is where growth is self-limited, the metal's share of the deposit is within 9 at.% of the film's, the precursor doesn't go on depositing with its residues, and no foreign solid is named. One is named only if it's favoured at the end of every dose (in unlimited growth, of the precursor's), among the elements and the incomplete set of compounds, nearly all binary, that were calculated. The face also has to hold over one atom a nm² of each of its foreign elements, even if only in whole ligands, so a solid may be favoured within a window too. Of several, the one that gains most for each of its atoms is named, though another may be more stable. Wherever growth passed those tests as self-limited, up to five cycles were also run with the precursor's dose 100 times as long, and likewise with that of any co-reactant with Al or Zn. The precursor's part of a deposit is its metal, and that co-reactant's is all the rest. Unless that part was then under 4.5 atoms a nm², or under 7.5 times the usual growth, whole runs followed with the dose 10 and 100 times as long, and one that swings gives its mean. A rise from one length to the next is steep if each usual dose's length adds over 0.15 atoms a nm², and over a quarter of the usual growth. Growth doesn't count as self-limited where that part passes 45 atoms a nm² (80 for the precursor on a metal, with a co-reactant of Si or B, or with one of Al or Zn where the precursor alone deposits under 0.15) with or after a steep rise, even if it then levels off. Where the hundredfold dose gave under 45, but over 13.5 and over 22.5 times the usual growth, a dose 1,000 times as long was run too, which counts only if its own rise is steep. All those runs start from the clean face, which a longer dose can poison sooner, so a rise can be missed. The amounts are given up to 400 °C, and not for the further runs. All four functionals put every checked deposition from a halide, a carbonyl or RuO4 too far uphill, by about half of its enthalpy's mean size, so a lack of growth, or etching, may be false even where they agree.", "doubt": "The precursor's carbon has no sink in the model's main runs, so any that stays shuts the face, and limits the growth by assumption. A lack of deposition by the precursor alone, or a window's upper end, is therefore no sign that it's stable. In the other limit, if its carbon can also become graphite with no barrier, which may be too easy, the precursor alone first goes on depositing at 400 °C in rev-vdW-DF2. Only bare C atoms and chains become graphite, so any other fragments can jam the face, and delay that by over 100 K. RhO2 leaves as fast as its vapour pressure in the model allows at 350 to 400 °C in RPBE. That rate is an upper bound, and the pressure can be several powers of ten off, so any etching, onset or end of growth there is unsure.", "rev-vdW-DF2": {"outcomes": {"50 to 100 °C": "no growth of Rh, with solid C favoured", "125 °C": "self-limited growth, with solid C favoured", "150 to 650 °C": "self-limited growth"}, "°C": [100, 150, 200, 250, 300, 350, 400], "Rh in a cycle": [0, 5.0, 11, 10, 8.5, 6.5, 4.7], "Rh from the precursor alone, with no sink for its carbon": [0.02, 0, 0, 0, 0, 0, 0], "Rh from the precursor alone, if its residues can form solids, and its carbon graphite, with no barrier": [0.02, 0, 0, 0, 0, 0.008, 0.45], "earlier_cycles_that_did_grow_where_the_last_doesn't,_if_ten_or_more": {"100 °C": 11}, "C left in broken ligands by its first dose": [4.9, 9.7, 20, 20, 20, 20, 20], "at_100_°C_where_the_cycles_give_no_growth": {"left_on_each_nm2": {"O*": 14, "CCHC*": 2.5, "RhO(Cp)*": 1.6}, "most_limiting_step": "Rh(Cp)* → Rh* + (Cp)*, in the dose and purge of O2. Its barrier on the bare face is 0.71 eV. Made ten times faster both ways, it raises the growth a few cycles later from 2.4e-06 to 1.9e-05, the most of 1 tried that pile up no residue. Over the last 20 of 200 more cycles the mean growth is 9.7e-06 with that haste, and 1.1e-06 without. It makes a bare adatom, which real growth may not need."}}, "r²SCAN+rVV10": {"outcomes": {"50 °C": "no growth of Rh, with solid Rh2O3 favoured", "75 to 125 °C": "no growth of Rh, with solid C favoured", "150 to 200 °C": "self-limited growth, with solid C favoured", "225 to 650 °C": "self-limited growth"}, "°C": [100, 150, 200, 250, 300, 350, 400], "Rh in a cycle": [0, 0.29, 4.6, 11, 10, 9.1, 6.9], "Rh from the precursor alone, with no sink for its carbon": [0, 0.028, 0, 0, 0, 0, 0], "Rh from the precursor alone, if its residues can form solids, and its carbon graphite, with no barrier": [0, 0.028, 0, 0, 0, 0, 0.37], "still_changing_in_the_last_cycle": "125 °C", "C left in broken ligands by its first dose": [4.1, 7.7, 10, 20, 20, 20, 20], "at_125_°C_where_the_cycles_give_no_growth": {"left_on_each_nm2": {"O*": 14, "CCHC*": 3.6, "CCHCHC*": 1.1, "RhO(Cp)*": 0.28}, "most_limiting_step": "None was confirmed. Making Rh(Cp)* → Rh* + (Cp)* ten times faster both ways raises the growth a few cycles later from 0.0046 to 0.023, the most of 18 tried that pile up no residue, but that gain fades. Over the last 20 of 200 more cycles the mean growth is 0.00052 with that haste, and 0.001 without. No other step was followed so long."}}, "optB88-vdW": {"outcomes": {"50 to 75 °C": "no growth of Rh, with solid C favoured", "100 °C": "self-limited growth, with solid C favoured", "125 to 650 °C": "self-limited growth"}, "°C": [100, 150, 200, 250, 300, 350, 400], "Rh in a cycle": [1.5, 8.1, 11, 9.1, 7.5, 6.1, 4.9], "Rh from the precursor alone, with no sink for its carbon": [0.024, 0, 0, 0, 0, 0, 0], "Rh from the precursor alone, if its residues can form solids, and its carbon graphite, with no barrier": [0.024, 0, 0, 0, 0, 0.0084, 0.31], "C left in broken ligands by its first dose": [1.4, 14, 20, 20, 20, 20, 20], "at_75_°C_where_the_cycles_give_no_growth": {"left_on_each_nm2": {"O*": 13, "CCHC*": 4.5, "RhO(Cp)*": 0.55}}}, "RPBE": {"outcomes": {"50 to 200 °C": "no growth of Rh, with solid C favoured", "225 to 425 °C": "self-limited growth", "450 to 650 °C": "etching"}, "°C": [100, 150, 200, 250, 300, 350, 400], "Rh in a cycle": [0, 0, 0, 3.5, 3.9, 4.1, 2.8], "Rh from the precursor alone, with no sink for its carbon": [0.016, 0.0086, 0, 0, 0, 0, 0], "Rh from the precursor alone, if its residues can form solids, and its carbon graphite, with no barrier": [0.016, 0.0086, 0, 0, 0.029, 0.75, 3.8], "earlier_cycles_that_did_grow_where_the_last_doesn't,_if_ten_or_more": {"200 °C": 13}, "C left in broken ligands by its first dose": [1.0, 8.2, 11, 13, 13, 13, 13], "at_200_°C_where_the_cycles_give_no_growth": {"left_on_each_nm2": {"O*": 8.4, "RhO(Cp)*": 3.1}, "most_limiting_step": "The face is still slowly filling with C and O, of which the doses remove less than they bring."}}, "rev-vdW-DF2, if every adsorbate crowds every other": {"50 to 75 °C": "no growth of Rh, with solid RhO2 favoured", "100 to 300 °C": "no growth of Rh, with solid C favoured", "325 °C": "no growth of Rh, with solid RhO2 favoured", "350 to 375 °C": "self-limited growth, with solid C favoured", "400 to 650 °C": "self-limited growth"}}, "one_simulated_cycle": {"about": "Cycle 3 of rev-vdW-DF2's simulation at 275 °C, on each nm². Only the largest amounts are given.", "doses": [{"dose": "RhCp(CO)2", "gases_given_off_less_taken_up": {"CO(g)": 10, "CO2(g)": 9.8, "RhCp(CO)2(g)": -9.4, "CpH(g)": 5.3, "H2(g)": 1.6, "H2O(g)": 0.25}, "left_after_its_purge": {"CCHCHCHC*": 3.0, "O*": 2.2, "CCHCHC*": 1.1}}, {"dose": "O2", "gases_given_off_less_taken_up": {"O2(g)": -27, "CO2(g)": 19, "H2O(g)": 4.1, "H2(g)": 1.4}, "left_after_its_purge": {"O*": 13}}]}, "simulated_window_up_to_400_°C": {"rev-vdW-DF2": "150 to 400 °C", "r²SCAN+rVV10": "225 to 400 °C", "optB88-vdW": "125 to 400 °C", "RPBE": "225 to 400 °C", "agreement": "All have one, and share 225 to 400 °C.", "rev-vdW-DF2, if every adsorbate crowds every other": "400 °C", "rev-vdW-DF2, if the steps whose tops weren't found have no barrier": "150 to 400 °C", "what the precursor's own deposition leaves of each window if its carbon can also become graphite with no barrier": {"rev-vdW-DF2": "150 to 400 °C", "r²SCAN+rVV10": "225 to 400 °C", "optB88-vdW": "125 to 400 °C", "RPBE": "225 to 350 °C"}, "caveat": "Within rev-vdW-DF2's window, a long dose of the precursor by itself favours solid C. It might go on decomposing on that solid, which the model can't show, so a real window may end far lower.", "solids_within_a_cycle": "At 275 °C rev-vdW-DF2 favours solid C after RhCp(CO)2, by 0.89 eV an atom; and RhO2 after O2, by 0.39 eV an atom. The model keeps such atoms on top, for another dose to remove, so a real film may be less pure, or that solid.", "self-limited growth, without the window's other conditions": {"rev-vdW-DF2": "125 to 400 °C", "r²SCAN+rVV10": "150 to 400 °C", "optB88-vdW": "100 to 400 °C", "RPBE": "225 to 400 °C"}}}